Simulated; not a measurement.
{"series": "Gases splitting across Nb–O in amorphous Nb₂O₅", "what_changes": "the gas", "about": "These values are gathered from the members' own records, and the series may have further members that aren't given here. A pair of members is compared in the methods that have both. The methods disagree on it if two put it in opposite orders, each by more than any stated margin, and it's otherwise too close to tell if one is within that margin. Signs are counted likewise. A percentage is null where the mean size is within the margin. Agreement between methods doesn't show that they're right.", "quantities": [{"quantity": "the lowest top over the free gas, in eV", "methods_and_checks": ["Plane-wave PAW DFT in VASP 6.6.1, at Γ, in periodic amorphous cells with no surface, which a learned potential quenched or annealed and DFT relaxed. The learned potential PET-MAD searched the bonds, and r²SCAN+rVV10 repeated a few. The other methods are single points at its structures. A molecule H–Y splits across a bond M–X, to give M–Y and X–H. It reacts, with no second one to help it, and energies have no zero-point term. A top is a path's highest saddle, and its barrier counts from the lowest minimum found before it, inside the film. A lowest value is among the few bonds that DFT repeated, and a typical one is a mean over about three near the potential's median. Energies over the free gas include the strain of making room in a cell of fixed volume, which a surface would spare, and which can outweigh the bonds' own energies in a dense film or for a large molecule. At a metal, Y usually ends among several cations, of which M is only one and needn't be the nearest, so a film's different bonds can give much the same products. In a silicate X may have no second Si, so that the reaction there cuts no bridge between two Si. These reactions missed our thin check against measurements: the lowest energies of reaction were about 1.1 eV (530%) too low, the measured ones lay between our lowest and typical ones, and one of three orders was wrong. In small molecules all four functionals put such tops about 0.2 eV (15%) under CCSD(T)'s, so their agreement doesn't bound the error. A typical value is also unsure by about 0.2 eV (11 to 27%), from the choice of bonds. In films with a metal, a harder search moved values by up to 0.4 eV (about half their size), and a large molecule's typical ones by far more."], "members": [{"member": "H₂", "r²SCAN+rVV10": 0.63, "r²SCAN": 0.77, "rev-vdW-DF2": 0.69, "PBE0-D3(BJ)": 0.66}, {"member": "NH₃", "r²SCAN+rVV10": -0.27, "r²SCAN": 0.07, "rev-vdW-DF2": -0.08, "PBE0-D3(BJ)": -0.19}, {"member": "H₂O", "note": "Of the 6 bonds studied, the molecule splits at another bond first at 2. M and X stay bonded.", "r²SCAN+rVV10": -0.42, "r²SCAN": -0.14, "rev-vdW-DF2": -0.23, "PBE0-D3(BJ)": -0.23}, {"member": "CH₃OH", "r²SCAN+rVV10": -0.52, "r²SCAN": 0.0, "rev-vdW-DF2": -0.28, "PBE0-D3(BJ)": -0.38}, {"member": "HF", "note": "Of the 6 bonds studied, the molecule splits at another bond first at 1, falls apart from a start with the bond already open at 1 and falls apart with no barrier once it's put there at 1. The lowest start from which it falls apart lies about 0.8 eV under the free gas, in r²SCAN+rVV10. By the potential, the molecule splits at another bond first at 7 of 24 random bonds, so it may have easier ways to react."}, {"member": "H₂S", "note": "Of the 6 bonds studied, the molecule splits at another bond first at 1. The path's stretches weren't all joined by saddles' own descents, so it may have a further hump.", "r²SCAN+rVV10": -0.08, "r²SCAN": 0.36, "rev-vdW-DF2": 0.03, "PBE0-D3(BJ)": -0.08}, {"member": "HCl", "note": "Of the 5 bonds studied, the molecule falls apart with no barrier once it's put there at 4 and splits at another bond first at 1. The lowest start with no barrier lies about 0.2 eV under the free gas, in r²SCAN+rVV10. By the potential, the molecule splits at another bond first at 8 of 24 random bonds, so it may have easier ways to react."}, {"member": "HBr", "note": "Of the 6 bonds studied, the molecule falls apart from a start with the bond already open at 1, splits at another bond first at 3 and falls apart with no barrier once it's put there at 1. The lowest start from which it falls apart lies about 0.1 eV over the free gas, in r²SCAN+rVV10. By the potential, the molecule splits at another bond first at 9 of 24 random bonds, so it may have easier ways to react."}], "agreement": {"margin": 0.1, "all methods": {"on_each_member's_sign": {"agree": 2, "disagree": 0, "too_close_to_tell": 3}, "on_each_pair's_order": {"agree": 7, "disagree": 1, "too_close_to_tell": 2}}, "r²SCAN against r²SCAN+rVV10": {"on_each_member's_sign": {"agree": 2, "disagree": 0, "too_close_to_tell": 3}, "on_each_pair's_order": {"agree": 8, "disagree": 0, "too_close_to_tell": 2}, "mean_difference": 0.344, "mean_absolute_difference_as_percent_of_the_mean_size": 89.6, "mean_absolute_difference_in_changes_between_members_as_percent_of_their_mean_size": 34.8}, "rev-vdW-DF2 against r²SCAN+rVV10": {"on_each_member's_sign": {"agree": 3, "disagree": 0, "too_close_to_tell": 2}, "on_each_pair's_order": {"agree": 9, "disagree": 0, "too_close_to_tell": 1}, "mean_difference": 0.158, "mean_absolute_difference_as_percent_of_the_mean_size": 41.1, "mean_absolute_difference_in_changes_between_members_as_percent_of_their_mean_size": 16.7}, "PBE0-D3(BJ) against r²SCAN+rVV10": {"on_each_member's_sign": {"agree": 4, "disagree": 0, "too_close_to_tell": 1}, "on_each_pair's_order": {"agree": 8, "disagree": 0, "too_close_to_tell": 2}, "mean_difference": 0.088, "mean_absolute_difference_as_percent_of_the_mean_size": 22.9, "mean_absolute_difference_in_changes_between_members_as_percent_of_their_mean_size": 18.6}}}, {"quantity": "the barrier at the bond with the lowest top, in eV", "methods_and_checks": ["Plane-wave PAW DFT in VASP 6.6.1, at Γ, in periodic amorphous cells with no surface, which a learned potential quenched or annealed and DFT relaxed. The learned potential PET-MAD searched the bonds, and r²SCAN+rVV10 repeated a few. The other methods are single points at its structures. A molecule H–Y splits across a bond M–X, to give M–Y and X–H. It reacts, with no second one to help it, and energies have no zero-point term. A top is a path's highest saddle, and its barrier counts from the lowest minimum found before it, inside the film. A lowest value is among the few bonds that DFT repeated, and a typical one is a mean over about three near the potential's median. Energies over the free gas include the strain of making room in a cell of fixed volume, which a surface would spare, and which can outweigh the bonds' own energies in a dense film or for a large molecule. At a metal, Y usually ends among several cations, of which M is only one and needn't be the nearest, so a film's different bonds can give much the same products. In a silicate X may have no second Si, so that the reaction there cuts no bridge between two Si. These reactions missed our thin check against measurements: the lowest energies of reaction were about 1.1 eV (530%) too low, the measured ones lay between our lowest and typical ones, and one of three orders was wrong. In small molecules all four functionals put such tops about 0.2 eV (15%) under CCSD(T)'s, so their agreement doesn't bound the error. A typical value is also unsure by about 0.2 eV (11 to 27%), from the choice of bonds. In films with a metal, a harder search moved values by up to 0.4 eV (about half their size), and a large molecule's typical ones by far more."], "members": [{"member": "H₂", "r²SCAN+rVV10": 0.67, "r²SCAN": 0.68, "rev-vdW-DF2": 0.63, "PBE0-D3(BJ)": 0.74}, {"member": "NH₃", "r²SCAN+rVV10": 1.2, "r²SCAN": 1.2, "rev-vdW-DF2": 1.2, "PBE0-D3(BJ)": 1.26}, {"member": "H₂O", "note": "Of the 6 bonds studied, the molecule splits at another bond first at 2. M and X stay bonded.", "r²SCAN+rVV10": 0.72, "r²SCAN": 0.72, "rev-vdW-DF2": 0.67, "PBE0-D3(BJ)": 0.76}, {"member": "CH₃OH", "r²SCAN+rVV10": 0.28, "r²SCAN": 0.28, "rev-vdW-DF2": 0.29, "PBE0-D3(BJ)": 0.22}, {"member": "HF", "note": "Of the 6 bonds studied, the molecule splits at another bond first at 1, falls apart from a start with the bond already open at 1 and falls apart with no barrier once it's put there at 1. By the potential, the molecule splits at another bond first at 7 of 24 random bonds, so it may have easier ways to react."}, {"member": "H₂S", "note": "Of the 6 bonds studied, the molecule splits at another bond first at 1. The path's stretches weren't all joined by saddles' own descents, so it may have a further hump.", "r²SCAN+rVV10": 0.23, "r²SCAN": 0.23, "rev-vdW-DF2": 0.27, "PBE0-D3(BJ)": 0.19}, {"member": "HCl", "note": "Of the 5 bonds studied, the molecule falls apart with no barrier once it's put there at 4 and splits at another bond first at 1. By the potential, the molecule splits at another bond first at 8 of 24 random bonds, so it may have easier ways to react."}, {"member": "HBr", "note": "Of the 6 bonds studied, the molecule falls apart from a start with the bond already open at 1, splits at another bond first at 3 and falls apart with no barrier once it's put there at 1. By the potential, the molecule splits at another bond first at 9 of 24 random bonds, so it may have easier ways to react."}], "agreement": {"margin": 0.1, "all methods": {"on_each_member's_sign": {"agree": 5, "disagree": 0}, "on_each_pair's_order": {"agree": 8, "disagree": 0, "too_close_to_tell": 2}}, "r²SCAN against r²SCAN+rVV10": {"on_each_member's_sign": {"agree": 5, "disagree": 0}, "on_each_pair's_order": {"agree": 8, "disagree": 0, "too_close_to_tell": 2}, "mean_difference": 0.002, "mean_absolute_difference_as_percent_of_the_mean_size": 0.3, "mean_absolute_difference_in_changes_between_members_as_percent_of_their_mean_size": 0.8}, "rev-vdW-DF2 against r²SCAN+rVV10": {"on_each_member's_sign": {"agree": 5, "disagree": 0}, "on_each_pair's_order": {"agree": 8, "disagree": 0, "too_close_to_tell": 2}, "mean_difference": -0.008, "mean_absolute_difference_as_percent_of_the_mean_size": 4.5, "mean_absolute_difference_in_changes_between_members_as_percent_of_their_mean_size": 9.7}, "PBE0-D3(BJ) against r²SCAN+rVV10": {"on_each_member's_sign": {"agree": 5, "disagree": 0}, "on_each_pair's_order": {"agree": 8, "disagree": 0, "too_close_to_tell": 2}, "mean_difference": 0.014, "mean_absolute_difference_as_percent_of_the_mean_size": 8.7, "mean_absolute_difference_in_changes_between_members_as_percent_of_their_mean_size": 15.1}}}, {"quantity": "the lowest energy of reaction, in eV", "methods_and_checks": ["Plane-wave PAW DFT in VASP 6.6.1, at Γ, in periodic amorphous cells with no surface, which a learned potential quenched or annealed and DFT relaxed. The learned potential PET-MAD searched the bonds, and r²SCAN+rVV10 repeated a few. The other methods are single points at its structures. A molecule H–Y splits across a bond M–X, to give M–Y and X–H. It reacts, with no second one to help it, and energies have no zero-point term. A top is a path's highest saddle, and its barrier counts from the lowest minimum found before it, inside the film. A lowest value is among the few bonds that DFT repeated, and a typical one is a mean over about three near the potential's median. Energies over the free gas include the strain of making room in a cell of fixed volume, which a surface would spare, and which can outweigh the bonds' own energies in a dense film or for a large molecule. At a metal, Y usually ends among several cations, of which M is only one and needn't be the nearest, so a film's different bonds can give much the same products. In a silicate X may have no second Si, so that the reaction there cuts no bridge between two Si. These reactions missed our thin check against measurements: the lowest energies of reaction were about 1.1 eV (530%) too low, the measured ones lay between our lowest and typical ones, and one of three orders was wrong. In small molecules all four functionals put such tops about 0.2 eV (15%) under CCSD(T)'s, so their agreement doesn't bound the error. A typical value is also unsure by about 0.2 eV (11 to 27%), from the choice of bonds. In films with a metal, a harder search moved values by up to 0.4 eV (about half their size), and a large molecule's typical ones by far more."], "members": [{"member": "H₂", "note": "H₂ might instead reduce the cations, with both H on O, which wasn't searched, and may end far lower. M and X stay bonded.", "r²SCAN+rVV10": -0.36, "r²SCAN": -0.23, "rev-vdW-DF2": -0.24, "PBE0-D3(BJ)": -0.42}, {"member": "NH₃", "r²SCAN+rVV10": -1.24, "r²SCAN": -0.89, "rev-vdW-DF2": -1.01, "PBE0-D3(BJ)": -1.17}, {"member": "H₂O", "note": "M and X stay bonded.", "r²SCAN+rVV10": -1.4, "r²SCAN": -1.13, "rev-vdW-DF2": -1.11, "PBE0-D3(BJ)": -1.32}, {"member": "CH₃OH", "note": "M and X stay bonded.", "r²SCAN+rVV10": -0.85, "r²SCAN": -0.35, "rev-vdW-DF2": -0.73, "PBE0-D3(BJ)": -0.56}, {"member": "HF", "note": "M and X stay bonded.", "r²SCAN+rVV10": -1.71, "r²SCAN": -1.5, "rev-vdW-DF2": -1.37, "PBE0-D3(BJ)": -1.54}, {"member": "H₂S", "note": "M and X stay bonded.", "r²SCAN+rVV10": -0.7, "r²SCAN": -0.26, "rev-vdW-DF2": -0.54, "PBE0-D3(BJ)": -0.68}, {"member": "HCl", "note": "M and X stay bonded.", "r²SCAN+rVV10": -1.2, "r²SCAN": -0.85, "rev-vdW-DF2": -1.06, "PBE0-D3(BJ)": -1.06}, {"member": "HBr", "note": "M and X stay bonded.", "r²SCAN+rVV10": -1.13, "r²SCAN": -0.72, "rev-vdW-DF2": -0.98, "PBE0-D3(BJ)": -1.08}], "agreement": {"margin": 0.1, "all methods": {"on_each_member's_sign": {"agree": 8, "disagree": 0}, "on_each_pair's_order": {"agree": 21, "disagree": 1, "too_close_to_tell": 6}}, "r²SCAN against r²SCAN+rVV10": {"on_each_member's_sign": {"agree": 8, "disagree": 0}, "on_each_pair's_order": {"agree": 24, "disagree": 0, "too_close_to_tell": 4}, "mean_difference": 0.332, "mean_absolute_difference_as_percent_of_the_mean_size": 31.0, "mean_absolute_difference_in_changes_between_members_as_percent_of_their_mean_size": 29.3}, "rev-vdW-DF2 against r²SCAN+rVV10": {"on_each_member's_sign": {"agree": 8, "disagree": 0}, "on_each_pair's_order": {"agree": 23, "disagree": 0, "too_close_to_tell": 5}, "mean_difference": 0.194, "mean_absolute_difference_as_percent_of_the_mean_size": 18.0, "mean_absolute_difference_in_changes_between_members_as_percent_of_their_mean_size": 18.8}, "PBE0-D3(BJ) against r²SCAN+rVV10": {"on_each_member's_sign": {"agree": 8, "disagree": 0}, "on_each_pair's_order": {"agree": 24, "disagree": 1, "too_close_to_tell": 3}, "mean_difference": 0.095, "mean_absolute_difference_as_percent_of_the_mean_size": 10.2, "mean_absolute_difference_in_changes_between_members_as_percent_of_their_mean_size": 24.5}}}, {"quantity": "a typical top over the free gas, in eV", "methods_and_checks": ["Plane-wave PAW DFT in VASP 6.6.1, at Γ, in periodic amorphous cells with no surface, which a learned potential quenched or annealed and DFT relaxed. The learned potential PET-MAD searched the bonds, and r²SCAN+rVV10 repeated a few. The other methods are single points at its structures. A molecule H–Y splits across a bond M–X, to give M–Y and X–H. It reacts, with no second one to help it, and energies have no zero-point term. A top is a path's highest saddle, and its barrier counts from the lowest minimum found before it, inside the film. A lowest value is among the few bonds that DFT repeated, and a typical one is a mean over about three near the potential's median. Energies over the free gas include the strain of making room in a cell of fixed volume, which a surface would spare, and which can outweigh the bonds' own energies in a dense film or for a large molecule. At a metal, Y usually ends among several cations, of which M is only one and needn't be the nearest, so a film's different bonds can give much the same products. In a silicate X may have no second Si, so that the reaction there cuts no bridge between two Si. These reactions missed our thin check against measurements: the lowest energies of reaction were about 1.1 eV (530%) too low, the measured ones lay between our lowest and typical ones, and one of three orders was wrong. In small molecules all four functionals put such tops about 0.2 eV (15%) under CCSD(T)'s, so their agreement doesn't bound the error. A typical value is also unsure by about 0.2 eV (11 to 27%), from the choice of bonds. In films with a metal, a harder search moved values by up to 0.4 eV (about half their size), and a large molecule's typical ones by far more."], "members": [{"member": "H₂", "note": "It's over 3 bonds. M and X stay bonded at 3 of them. A doubt at one of them: The path's own end is only 0.20 eV under its top, so the way on to the products' lowest form may pass higher.", "r²SCAN+rVV10": 1.73, "r²SCAN": 1.86, "rev-vdW-DF2": 1.77, "PBE0-D3(BJ)": 1.69}, {"member": "NH₃", "note": "It's over 3 bonds. M and X stay bonded at 2 of them.", "r²SCAN+rVV10": 1.47, "r²SCAN": 1.81, "rev-vdW-DF2": 1.59, "PBE0-D3(BJ)": 1.53}, {"member": "H₂O", "note": "It's over 3 bonds. M and X stay bonded at 3 of them.", "r²SCAN+rVV10": 0.49, "r²SCAN": 0.75, "rev-vdW-DF2": 0.61, "PBE0-D3(BJ)": 0.74}, {"member": "CH₃OH", "note": "It's over 3 bonds. M and X stay bonded at 3 of them. A doubt at one of them: With the gas taken from the path's start, the film relaxes to a form 0.46 eV over its first, so energies over the bare film may be too high by as much, and the barrier off by as much. ", "r²SCAN+rVV10": 0.99, "r²SCAN": 1.52, "rev-vdW-DF2": 1.18, "PBE0-D3(BJ)": 1.27}, {"member": "HF", "note": "It's over 3 bonds. The potential found a path of this reaction's own at only 13 of 24 random bonds. M and X stay bonded at 3 of them. A doubt at one of them: The path's stretches weren't all joined by saddles' own descents, so it may have a further hump.", "r²SCAN+rVV10": 0.21, "r²SCAN": 0.42, "rev-vdW-DF2": 0.3, "PBE0-D3(BJ)": 0.59}, {"member": "H₂S", "note": "It's over 2 bonds. The potential found a path of this reaction's own at only 14 of 24 random bonds. Of the 3 typical bonds studied, the molecule splits at another bond first at 1. M and X stay bonded at 2 of them.", "r²SCAN+rVV10": 0.85, "r²SCAN": 1.29, "rev-vdW-DF2": 0.91, "PBE0-D3(BJ)": 0.85}, {"member": "HCl", "note": "Of the 2 typical bonds studied, the molecule falls apart with no barrier once it's put there at 2."}, {"member": "HBr", "note": "Of the 3 typical bonds studied, the molecule splits at another bond first at 2."}], "agreement": {"margin": 0.1, "all methods": {"on_each_member's_sign": {"agree": 6, "disagree": 0}, "on_each_pair's_order": {"agree": 14, "disagree": 0, "too_close_to_tell": 1}}, "r²SCAN against r²SCAN+rVV10": {"on_each_member's_sign": {"agree": 6, "disagree": 0}, "on_each_pair's_order": {"agree": 14, "disagree": 0, "too_close_to_tell": 1}, "mean_difference": 0.318, "mean_absolute_difference_as_percent_of_the_mean_size": 33.3, "mean_absolute_difference_in_changes_between_members_as_percent_of_their_mean_size": 25.9}, "rev-vdW-DF2 against r²SCAN+rVV10": {"on_each_member's_sign": {"agree": 6, "disagree": 0}, "on_each_pair's_order": {"agree": 15, "disagree": 0}, "mean_difference": 0.103, "mean_absolute_difference_as_percent_of_the_mean_size": 10.8, "mean_absolute_difference_in_changes_between_members_as_percent_of_their_mean_size": 9.0}, "PBE0-D3(BJ) against r²SCAN+rVV10": {"on_each_member's_sign": {"agree": 6, "disagree": 0}, "on_each_pair's_order": {"agree": 15, "disagree": 0}, "mean_difference": 0.155, "mean_absolute_difference_as_percent_of_the_mean_size": 17.6, "mean_absolute_difference_in_changes_between_members_as_percent_of_their_mean_size": 29.3}}}, {"quantity": "a typical energy of reaction, in eV", "methods_and_checks": ["Plane-wave PAW DFT in VASP 6.6.1, at Γ, in periodic amorphous cells with no surface, which a learned potential quenched or annealed and DFT relaxed. The learned potential PET-MAD searched the bonds, and r²SCAN+rVV10 repeated a few. The other methods are single points at its structures. A molecule H–Y splits across a bond M–X, to give M–Y and X–H. It reacts, with no second one to help it, and energies have no zero-point term. A top is a path's highest saddle, and its barrier counts from the lowest minimum found before it, inside the film. A lowest value is among the few bonds that DFT repeated, and a typical one is a mean over about three near the potential's median. Energies over the free gas include the strain of making room in a cell of fixed volume, which a surface would spare, and which can outweigh the bonds' own energies in a dense film or for a large molecule. At a metal, Y usually ends among several cations, of which M is only one and needn't be the nearest, so a film's different bonds can give much the same products. In a silicate X may have no second Si, so that the reaction there cuts no bridge between two Si. These reactions missed our thin check against measurements: the lowest energies of reaction were about 1.1 eV (530%) too low, the measured ones lay between our lowest and typical ones, and one of three orders was wrong. In small molecules all four functionals put such tops about 0.2 eV (15%) under CCSD(T)'s, so their agreement doesn't bound the error. A typical value is also unsure by about 0.2 eV (11 to 27%), from the choice of bonds. In films with a metal, a harder search moved values by up to 0.4 eV (about half their size), and a large molecule's typical ones by far more."], "members": [{"member": "H₂", "note": "It's over 3 bonds. M and X stay bonded at 3 of them.", "r²SCAN+rVV10": 1.09, "r²SCAN": 1.23, "rev-vdW-DF2": 1.14, "PBE0-D3(BJ)": 1.07}, {"member": "NH₃", "note": "It's over 3 bonds. M and X stay bonded at 2 of them.", "r²SCAN+rVV10": 0.29, "r²SCAN": 0.65, "rev-vdW-DF2": 0.41, "PBE0-D3(BJ)": 0.4}, {"member": "H₂O", "note": "It's over 3 bonds. M and X stay bonded at 3 of them.", "r²SCAN+rVV10": -0.27, "r²SCAN": 0.0, "rev-vdW-DF2": -0.12, "PBE0-D3(BJ)": -0.01}, {"member": "CH₃OH", "note": "It's over 3 bonds. M and X stay bonded at 3 of them. A doubt at one of them: With the gas taken from the path's start, the film relaxes to a form 0.46 eV over its first, so energies over the bare film may be too high by as much, and the barrier off by as much. ", "r²SCAN+rVV10": 0.18, "r²SCAN": 0.71, "rev-vdW-DF2": 0.4, "PBE0-D3(BJ)": 0.46}, {"member": "HF", "note": "It's over 3 bonds. The potential found a path of this reaction's own at only 13 of 24 random bonds. M and X stay bonded at 3 of them.", "r²SCAN+rVV10": -0.5, "r²SCAN": -0.3, "rev-vdW-DF2": -0.32, "PBE0-D3(BJ)": -0.18}, {"member": "H₂S", "note": "It's over 3 bonds. The potential found a path of this reaction's own at only 14 of 24 random bonds. M and X stay bonded at 2 of them.", "r²SCAN+rVV10": 0.49, "r²SCAN": 0.96, "rev-vdW-DF2": 0.55, "PBE0-D3(BJ)": 0.6}, {"member": "HCl", "note": "It's over 2 bonds. The potential found a path of this reaction's own at only 10 of 24 random bonds. M and X stay bonded at 2 of them. A doubt at one of them: With the gas taken from the path's start, the film relaxes to a form 0.27 eV over its first, so energies over the bare film may be too high by as much.", "r²SCAN+rVV10": 0.08, "r²SCAN": 0.48, "rev-vdW-DF2": 0.18, "PBE0-D3(BJ)": 0.24}, {"member": "HBr", "note": "It's over 3 bonds. The potential found a path of this reaction's own at only 6 of 24 random bonds. M and X stay bonded at 3 of them.", "r²SCAN+rVV10": -0.06, "r²SCAN": 0.39, "rev-vdW-DF2": 0.05, "PBE0-D3(BJ)": 0.1}], "agreement": {"margin": 0.1, "all methods": {"on_each_member's_sign": {"agree": 5, "disagree": 0, "too_close_to_tell": 3}, "on_each_pair's_order": {"agree": 25, "disagree": 0, "too_close_to_tell": 3}}, "r²SCAN against r²SCAN+rVV10": {"on_each_member's_sign": {"agree": 5, "disagree": 0, "too_close_to_tell": 3}, "on_each_pair's_order": {"agree": 25, "disagree": 0, "too_close_to_tell": 3}, "mean_difference": 0.352, "mean_absolute_difference_as_percent_of_the_mean_size": 95.3, "mean_absolute_difference_in_changes_between_members_as_percent_of_their_mean_size": 29.0}, "rev-vdW-DF2 against r²SCAN+rVV10": {"on_each_member's_sign": {"agree": 6, "disagree": 0, "too_close_to_tell": 2}, "on_each_pair's_order": {"agree": 26, "disagree": 0, "too_close_to_tell": 2}, "mean_difference": 0.124, "mean_absolute_difference_as_percent_of_the_mean_size": 33.4, "mean_absolute_difference_in_changes_between_members_as_percent_of_their_mean_size": 12.1}, "PBE0-D3(BJ) against r²SCAN+rVV10": {"on_each_member's_sign": {"agree": 5, "disagree": 0, "too_close_to_tell": 3}, "on_each_pair's_order": {"agree": 26, "disagree": 0, "too_close_to_tell": 2}, "mean_difference": 0.173, "mean_absolute_difference_as_percent_of_the_mean_size": 48.0, "mean_absolute_difference_in_changes_between_members_as_percent_of_their_mean_size": 22.9}}}]}